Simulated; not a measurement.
{"title": "H₂O breaking the Si–Si back bond of (*Si)₂(*SiH)Si(NH₂), with a second H₂O as the proton's relay, on Si(100)-(2×1), with one NH₂ and one H on each dimer, and every NH₂ on the same side of the row", "sort": "cleavage of a back bond", "process": "chemical etching, by neutral molecules or atoms in a vacuum, with no ions, light or solvent", "equation": "(*Si)₂(*SiH)Si(NH₂) + H₂O(g) + H₂O(g) → (*Si)(*SiH)Si(NH₂)(OH) + *SiH + H₂O(g)", "notation": "A star marks an atom that is bound to the rest of the solid, a dot a dangling bond, and (g) one molecule or atom in the gas.", "surface": "Si(100)-(2×1), with one NH₂ and one H on each dimer, and every NH₂ on the same side of the row.", "molecules": ["H₂O, water"], "series": [{"series": "A molecule breaks one of a surface atom's bonds (the proton's relay: H₂O; the surface: Si(100)-(2×1), with one NH₂ and one H on each dimer, and every NH₂ on the same side of the row; the site: 1; the bond: to *Si (a back bond); the atom's end groups: (NH₂); the atom's bonds to the solid: 3)", "what_changes": "the etchant", "here": "H₂O"}, {"series": "A molecule breaks one of a surface atom's bonds (the etchant: H₂O; the surface: Si(100)-(2×1), with one NH₂ and one H on each dimer, and every NH₂ on the same side of the row; the site: 1; the bond: to *Si (a back bond); the atom's end groups: (NH₂); the atom's bonds to the solid: 3)", "what_changes": "the proton's relay", "here": "H₂O"}, {"series": "A molecule breaks one of a surface atom's bonds (the etchant: H₂O; the proton's relay: H₂O; the surface: Si(100)-(2×1), with one NH₂ and one H on each dimer, and every NH₂ on the same side of the row; the site: 1; the atom's end groups: (NH₂); the atom's bonds to the solid: 3; the kind of bond: one to the solid)", "what_changes": "the bond", "here": "to *Si (a back bond)"}, {"series": "A molecule breaks one of a surface atom's bonds (the etchant: H₂O; the proton's relay: H₂O; the atom's end groups: (NH₂); the atom's bonds to the solid: 3; the kind of bond: one to the solid)", "what_changes": "the surface and its site, and where an atom has unlike bonds the one that breaks", "here": "Si(100)-(2×1), with one NH₂ and one H on each dimer, and every NH₂ on the same side of the row; site 1; (*Si)₂(*SiH)Si(NH₂); bond to *Si (a back bond)"}], "method": {"slab": "The slab was cut from the bulk crystal, with 7 atomic layers and an H-capped back. The lowest 2 layers and their H are held. The top's arrangement is the lowest in DFT of several that annealing with the learned potential PET-MAD-S proposed. For this record DFT relaxed all but the 32 held atoms of the slab's 88 (Si₅₆N₄H₂₈), in a periodic cell of 10.87 by 10.87 Å at 90° (1.18 nm²) that is 27.5 Å high. The cell's sides and the held atoms' places were set beforehand, with our DFT code, another plane-wave PAW code.", "dft": "Plane-wave PAW DFT in VASP 6.6.1, with a cutoff of 500 eV, a 2×2 mesh of k-points shifted from Γ by 0.5 and 0.5 of a step, Gaussian smearing of 0.01 eV and a dipole correction. Each gas is one molecule in a box, at the same cutoff. The PAW datasets are VASP's H_GW, N_GW_new, O_GW_new and Si, whose projectors are applied in real space on slabs. Structures were converged on r²SCAN+rVV10's own forces, to 0.03 eV/Å unless a doubt says otherwise, by our optimiser, in which a learned potential only chooses the next point. Each energy is then a single point from a fresh start, with its total moment held at a whole number. Where a closed shell on a slab had orbitals that polarise easily, or a narrow gap, a start with opposed moments was tried too, and a triplet if that won, if the gap was narrow or, in r²SCAN+rVV10, if one atom had filled and empty levels close together. A molecule with a small gap was tried at other total moments. Other methods began from r²SCAN+rVV10's moments, and on a slab kept an open shell's total. The lowest state is given, and that search can miss a lower one. The values in HSE06-D3(BJ), rev-vdW-DF2 and RPBE are such single points on r²SCAN+rVV10's structures, and not those methods' own minima or saddles. RPBE has no dispersion term, so can put a state that dispersion binds, as it does a large adsorbed molecule, far too high. Short launches in RPBE start each run, seed its spins, and print the charges of r²SCAN+rVV10's orbitals, which they then hold still. Their energies and forces, of which VASP can warn, aren't used. HSE06's exact exchange is on VASP's coarser grid (PRECFOCK = Fast), which by an estimate puts about 1% of such cases off by 0.02 to 0.05 eV, or over 10% of a small value.", "search": "Paths were searched with the potential PET-MAD (PET-MAD-S 1.6, learned from r²SCAN without spin), with D3(BJ) added. From 2 choices of reacting atoms it relaxed 179 poses with the bonds half made, tried to climb from 27 of them to saddles, and drove the bonds from 16 other starts, and found 11 paths, repeats included. 5 of the lowest paths were then tried in DFT. The record gives one that runs downhill from the gas if there is one, and otherwise the lowest, preferring those without side reactions. Each saddle has a negative curvature in DFT, and was followed down on both sides. A lower path, or another reaction altogether, may exist. Any barrier between the gas and the path's start wasn't searched for in DFT. Beside those counts, a second search from 40 new starts, with another learned potential, offered DFT no further path. The lowest product was also sought by a second search, from new starts. Adsorbed forms were then sought again, by 236 relaxations on PET-MAD, this time also keeping those in which a proton passes to a base. DFT relaxed none of the new forms.", "clusters": "A value “on a cluster” is the slab's in HSE06-D3(BJ), plus the named method's less HSE06-D3(BJ)'s on H21NO2Si9, which is cut from each structure around the reacting atoms, with H on its 13 cut bonds. A gas is its own cluster. Those runs are PySCF's, all-electron and scalar-relativistic (X2C), with density fitting and no counterpoise correction. The functionals are in x2c-TZVPPall with added diffuse functions, and the VV10 and rVV10 terms are evaluated on densities that were converged without them. Whatever the cluster leaves out, such as most of a molecule's binding by dispersion, stays the hybrid's. As a test of the cut, the change from r²SCAN+rVV10 to HSE06-D3(BJ) in the barrier differs by 0.04 eV between cluster and slab, or 2% of that value. In six steps of deposition, ωB97M-V's values on a cluster lay a mean 0.07 eV (6%) from its values on the whole slab in our DFT code, mostly binding more, and 0.19 eV (25%) for one adsorption.", "zero_point_terms": "They are harmonic, from the vibrations of 17 atoms at and around the reacting bonds, with all the others held. DFT's are from central differences of 0.03 Å, which soften the turning of an X–H, so that a free H₂'s or HF's reads up to about 200i cm⁻¹. "}, "known_errors": ["Where 17 saddles from the same search were set against experiments, mostly for small molecules on silicon and metals, r²SCAN+rVV10's energy from the gas was off by 0.38 eV on average (70% of their mean size), and too low in 16. Against seven measured activation energies of eliminations from silanes, halodisilanes and germanes in the gas, r²SCAN+rVV10 with zero-point terms was off by 0.18 eV on average (8%), and missed our mark on the changes between like reactions (0.28 eV off, or about 100% of their mean size). On those molecules ωB97M-V (7%) and CCSD(T) (5%) met our marks. The highest step of one atom's removal didn't predict the measured activation energies of eight whole etches of Si and SiO₂, and missed our mark. Three of those, all by halogens or their atoms, had a stage for which no path to a stable product was found, and the other five were off by 0.8 eV on average (about 80%). These checks, and any counts of repeated searches, are from calculations in our DFT code, another code. The quickest 26 of 28 steps that were searched afresh in both codes had the same sort of outcome, though in one a search found only a part of the path. Their r²SCAN+rVV10 barriers and other energies differed by a mean 0.018 eV (under 2%), and by at most 0.05 eV but for two reaction energies (0.13 and 0.28 eV), whose searches probably found different products. The other 2 weren't compared.", "In a random 44 steps with a whole barrier, a harder search from another seed moved that by a mean 0.04 eV (3%), and lowered no highest saddle by over 0.05 eV, but in two it found only a barrier 0.3 or 0.5 eV (5 or 48%) higher. Of eight with a partial or stray path, it lowered one by 1.05 eV (75% of those barriers' mean). Of 11 with no barrier, it gave a saddle in one. ", "Energies are electronic ones, extrapolated to no smearing, with no zero-point, thermal or entropy terms and no spin–orbit coupling. They hold for this slab and coverage, and the slab's size wasn't varied for this case.", "A lower adsorbed form may still lie nearby. "], "reacting_bonds": {"mechanism_searched": "The reacting Si atom gains OH, and the Si atom from which it parts gains H. The proton goes by way of a second H₂O, which takes it and gives up one of its own.", "site_and_mechanism": "by a relay", "bonds_to_form": ["Si49–O89", "O92–H90", "Si41–H93"], "bonds_to_break": ["O89–H90", "O92–H93", "Si49–Si41"]}, "outcome": "One saddle was found on the path.", "values": [{"quantity": "barrier", "definition": "The energy of the saddle less that of the adsorbed complex. The path itself starts 0.06 eV above the latter, and no barrier between those two was calculated.", "eV": {"r²SCAN+rVV10": 1.84, "HSE06-D3(BJ)": 1.95, "rev-vdW-DF2": 1.77, "RPBE": 2.16, "ωB97M-V on a cluster": 2.01}, "agreement": "The slab's 3 methods with dispersion span 0.18 eV, or 10% of r²SCAN+rVV10's value.", "zero_point_term_to_add_eV": {"r²SCAN+rVV10": -0.15}}, {"quantity": "saddle's energy from the gas", "definition": "The energy of the saddle less that of the reactants apart. It's negative where the saddle lies below the gas's level.", "eV": {"r²SCAN+rVV10": 0.66, "HSE06-D3(BJ)": 0.85, "rev-vdW-DF2": 0.67, "RPBE": 1.86, "ωB97M-V on a cluster": 0.94}, "agreement": "The slab's 3 methods with dispersion agree on the sign, and span 0.19 eV, or 29% of r²SCAN+rVV10's value. RPBE, without dispersion, has the same sign as r²SCAN+rVV10.", "zero_point_term_to_add_eV": {"r²SCAN+rVV10": 0.04}}, {"quantity": "reverse barrier", "definition": "The energy of the saddle less that of the path's end.", "eV": {"r²SCAN+rVV10": 1.56, "HSE06-D3(BJ)": 1.54, "rev-vdW-DF2": 1.45, "RPBE": 1.65, "ωB97M-V on a cluster": 1.82}, "agreement": "The slab's 3 methods with dispersion span 0.11 eV, or 7% of r²SCAN+rVV10's value.", "zero_point_term_to_add_eV": {"r²SCAN+rVV10": -0.07}}, {"quantity": "adsorption energy", "definition": "The energy of the adsorbed complex less that of the reactants apart. It's negative where the gas binds, before it reacts. Only places near the reacting sites were searched.", "eV": {"r²SCAN+rVV10": -1.17, "HSE06-D3(BJ)": -1.1, "rev-vdW-DF2": -1.1, "RPBE": -0.3, "ωB97M-V on a cluster": -1.07}, "agreement": "The slab's 3 methods with dispersion agree on the sign, and span 0.07 eV, or 6% of r²SCAN+rVV10's value. RPBE, without dispersion, has the same sign as r²SCAN+rVV10.", "zero_point_term_to_add_eV": {"r²SCAN+rVV10": 0.18}}, {"quantity": "reaction energy", "definition": "The energy of the products apart less that of the reactants apart. It's negative where the step releases energy. The surface after was relaxed from this path's end, and may not be in its lowest form.", "eV": {"r²SCAN+rVV10": -0.39, "HSE06-D3(BJ)": -0.23, "rev-vdW-DF2": -0.32, "RPBE": 0.29, "ωB97M-V on a cluster": -0.42}, "agreement": "The slab's 3 methods with dispersion agree on the sign, and span 0.16 eV, or 41% of r²SCAN+rVV10's value. RPBE, without dispersion, has the opposite sign to r²SCAN+rVV10.", "zero_point_term_to_add_eV": {"r²SCAN+rVV10": 0.03}}, {"quantity": "reaction energy to the lowest product found", "definition": "The same equation's energy, to the lowest product of a separate search over sites and conformers, which a learned potential proposed and DFT relaxed. No path to that product was calculated. This case's series take this value. Its route or site: by a relay. In it Si48 is bonded to H93, Si36, Si33 and Si56; Si49 is bonded to O89, N73, Si52 and Si41; O89 is bonded to H91 and Si49; H93 is bonded to Si48.", "eV": {"r²SCAN+rVV10": -0.53, "HSE06-D3(BJ)": -0.33, "rev-vdW-DF2": -0.43, "RPBE": 0.15}, "agreement": "The slab's 3 methods with dispersion agree on the sign, and span 0.20 eV, or 38% of r²SCAN+rVV10's value. RPBE, without dispersion, has the opposite sign to r²SCAN+rVV10."}, {"quantity": "reaction energy before anything leaves", "definition": "The energy of the path's end less that of the reactants apart.", "eV": {"r²SCAN+rVV10": -0.9, "HSE06-D3(BJ)": -0.69, "rev-vdW-DF2": -0.78, "RPBE": 0.21, "ωB97M-V on a cluster": -0.88}, "agreement": "The slab's 3 methods with dispersion agree on the sign, and span 0.21 eV, or 23% of r²SCAN+rVV10's value. RPBE, without dispersion, has the opposite sign to r²SCAN+rVV10.", "zero_point_term_to_add_eV": {"r²SCAN+rVV10": 0.11}}, {"quantity": "desorption energy of what leaves", "definition": "The energy of the products apart less that of the path's end. It includes the surface's relaxation afterwards, and no barrier to it was searched for.", "eV": {"r²SCAN+rVV10": 0.51, "HSE06-D3(BJ)": 0.47, "rev-vdW-DF2": 0.45, "RPBE": 0.08, "ωB97M-V on a cluster": 0.46}, "agreement": "The slab's 3 methods with dispersion agree on the sign, and span 0.06 eV, or 12% of r²SCAN+rVV10's value. RPBE, without dispersion, has the same sign as r²SCAN+rVV10.", "zero_point_term_to_add_eV": {"r²SCAN+rVV10": -0.08}}], "rate_constants": {"about": "log₁₀ of rates in s⁻¹ over one saddle at one site, by harmonic transition-state theory. Each takes its method's energies, and r²SCAN+rVV10's quantum vibrations of the atoms that the zero-point terms cover, with those under 50 cm⁻¹ raised to that. The spread is that of the methods with dispersion. It isn't the whole error, since tunnelling, other paths, anharmonic motion and the other atoms' entropy are left out. None is given where a barrier is too low for the theory, or from a molecule that the method binds by under 3kT. They haven't been checked against measurements, and aren't rates of growth or etching.", "tables": [{"of": "From the adsorbed complex over the saddle. The molecule can desorb instead, so this doesn't rank gases by how readily they react.", "rates": [{"celsius": 25, "log10_per_second": {"r²SCAN+rVV10": -16.7, "HSE06-D3(BJ)": -18.6, "rev-vdW-DF2": -15.6, "RPBE": -22.1, "ωB97M-V on a cluster": -19.6}, "spread_in_decades": 4.0}, {"celsius": 250, "log10_per_second": {"r²SCAN+rVV10": -4.7, "HSE06-D3(BJ)": -5.8, "rev-vdW-DF2": -4.1, "RPBE": null, "ωB97M-V on a cluster": -6.4}, "spread_in_decades": 2.3}, {"celsius": 600, "log10_per_second": {"r²SCAN+rVV10": 1.6, "HSE06-D3(BJ)": 1.0, "rev-vdW-DF2": 2.0, "RPBE": null, "ωB97M-V on a cluster": 0.6}, "spread_in_decades": 1.4}]}, {"of": "Backwards from the path's end over the saddle. The molecule can desorb instead, so this doesn't rank gases by how readily they react.", "rates": [{"celsius": 25, "log10_per_second": {"r²SCAN+rVV10": -13.0, "HSE06-D3(BJ)": -12.6, "rev-vdW-DF2": -11.1, "RPBE": null, "ωB97M-V on a cluster": -17.4}, "spread_in_decades": 6.3}, {"celsius": 250, "log10_per_second": {"r²SCAN+rVV10": -2.3, "HSE06-D3(BJ)": -2.1, "rev-vdW-DF2": -1.3, "RPBE": null, "ωB97M-V on a cluster": -4.8}, "spread_in_decades": 3.5}, {"celsius": 600, "log10_per_second": {"r²SCAN+rVV10": 3.3, "HSE06-D3(BJ)": 3.4, "rev-vdW-DF2": 3.9, "RPBE": null, "ωB97M-V on a cluster": 1.8}, "spread_in_decades": 2.1}]}]}, "states": {"about": "All of these are r²SCAN+rVV10's, unless a key names another method. An atom's number is its place in the cell, and a bonded neighbour is any atom within about 1.3 times the sum of the covalent radii, which at a saddle can be a mere contact. Energies count from the surface before the step, with any arriving gas far away. An imaginary wavenumber is from DFT's curvature along a direction that the optimiser's model gave, so its size is roughly a lower limit. Stiff vibrations are the harmonic ones above 1300 cm⁻¹, of the atoms around the reacting bonds alone. A slab's gap and edges are those of the whole thin slab at its k-points, surface states and underside included, so they aren't the material's own. Those points omit Γ, so they can overstate even the slab's gap, and serve only to compare states. Where a molecule has no bound empty level, its LUMO is a state of its box. The dipole is the whole cell's, and is positive where its positive end is on top. Bader's charges are left out where their basins were doubtful, and on a slab with covalent bonds between like atoms, where their signs can mislead. Hirshfeld's are on another scale, and are usually several times smaller. ", "in_order": [{"state": "the surface before the step", "is": "a minimum", "lengths_Å": {"Si49–Si41": 2.36}, "stiff_vibrations_per_cm": [1567, 2124, 3480, 3566], "bonded_neighbours_Å": {"Si41": "Si37 2.35, Si49 2.36, Si50 2.37, Si34 2.38", "Si49": "N73 1.74, Si41 2.36, Si48 2.37, Si52 2.42"}, "hirshfeld_charges_e": {"Si41": -0.02, "Si49": 0.15}, "gap_eV": {"r²SCAN+rVV10": 1.52, "HSE06-D3(BJ)": 1.96}, "band_edges_from_the_vacuum_eV": {"r²SCAN+rVV10": {"highest_filled": -4.54, "lowest_empty": -3.02}, "HSE06-D3(BJ)": {"highest_filled": -4.84, "lowest_empty": -2.87}}, "dipole_e_Å": 0.43}, {"state": "the first arriving gas", "is": "a molecule of H₂O", "lengths_Å": {"O89–H90": 0.96}, "stiff_vibrations_per_cm": [1629, 3778, 3882], "bonded_neighbours_Å": {"O89": "H90 0.96, H91 0.96", "H90": "O89 0.96"}, "hirshfeld_charges_e": {"O89": -0.31, "H90": 0.15}, "homo_lumo_gap_eV": {"r²SCAN+rVV10": 7.19, "HSE06-D3(BJ)": 7.95}}, {"state": "the second arriving gas", "is": "a molecule of H₂O", "lengths_Å": {"O92–H93": 0.96}, "stiff_vibrations_per_cm": [1629, 3778, 3882], "bonded_neighbours_Å": {"O92": "H93 0.96, H94 0.96", "H93": "O92 0.96"}, "hirshfeld_charges_e": {"O92": -0.31, "H93": 0.15}, "homo_lumo_gap_eV": {"r²SCAN+rVV10": 7.19, "HSE06-D3(BJ)": 7.95}}, {"state": "the adsorbed complex", "is": "a minimum off the path, the lowest that was found with the gas whole, which may lie at another site", "energy_eV": -1.17, "lengths_Å": {"O92–H90": 3.38, "O89–H90": 0.99, "O92–H93": 0.99, "H93–N73": 1.83, "H90–N86": 1.83}, "bonded_neighbours_Å": {"N73": "H75 1.01, H74 1.03, Si49 1.75", "N86": "H87 1.02, H88 1.02, Si56 1.75", "O89": "H91 0.96, H90 0.99", "H90": "O89 0.99", "O92": "H94 0.96, H93 0.99", "H93": "O92 0.99"}, "hirshfeld_charges_e": {"N73": -0.27, "N86": -0.27, "O89": -0.29, "H90": 0.1, "O92": -0.27, "H93": 0.1}, "gap_eV": {"r²SCAN+rVV10": 1.54, "HSE06-D3(BJ)": 1.98}, "dipole_e_Å": 0.3}, {"state": "the path's start", "is": "a minimum", "energy_eV": -1.11, "lengths_Å": {"Si49–O89": 3.71, "O92–H90": 4.08, "Si41–H93": 4.06, "O89–H90": 0.96, "O92–H93": 0.96, "Si49–Si41": 2.37}}, {"state": "the saddle", "is": "a saddle", "energy_eV": 0.66, "lengths_Å": {"Si49–O89": 1.71, "O92–H90": 1.08, "Si41–H93": 1.96, "O89–H90": 1.38, "O92–H93": 1.12, "Si49–Si41": 3.45}, "angles_deg": {"H90–O89–Si49": 111, "Si41–Si49–O89": 72, "O89–H90–O92": 153, "H93–O92–H90": 94, "O92–H93–Si41": 158, "Si49–Si41–H93": 62}, "imaginary_wavenumber_per_cm": 611, "bonded_neighbours_Å": {"Si41": "Si37 2.34, Si34 2.34, Si50 2.35", "Si49": "N73 1.71, O89 1.71, Si52 2.37, Si48 2.48", "O89": "H91 1.00, Si49 1.71", "H90": "O92 1.08", "O92": "H94 0.98, H90 1.08, H93 1.12", "H93": "O92 1.12"}, "hirshfeld_charges_e": {"Si41": -0.1, "Si49": 0.27, "O89": -0.24, "H90": 0.12, "O92": -0.14, "H93": 0.06}, "gap_eV": {"r²SCAN+rVV10": 1.26, "HSE06-D3(BJ)": 1.67}, "dipole_e_Å": 0.68}, {"state": "the path's end", "is": "a minimum", "energy_eV": -0.9, "lengths_Å": {"Si49–O89": 1.65, "O92–H90": 0.97, "Si41–H93": 1.48, "O89–H90": 1.94, "O92–H93": 3.69, "Si49–Si41": 3.66}, "bonded_neighbours_Å": {"Si41": "H93 1.48, Si37 2.33, Si34 2.33, Si50 2.35", "Si49": "O89 1.65, N73 1.71, Si52 2.39, Si48 2.48", "O89": "H91 0.98, Si49 1.65", "H90": "O92 0.97", "O92": "H94 0.96, H90 0.97", "H93": "Si41 1.48"}, "hirshfeld_charges_e": {"Si41": 0.04, "Si49": 0.29, "O89": -0.28, "H90": 0.12, "O92": -0.28, "H93": -0.09}, "gap_eV": {"r²SCAN+rVV10": 1.64, "HSE06-D3(BJ)": 2.09}, "dipole_e_Å": 0.32}, {"state": "the surface after the step", "is": "a minimum", "lengths_Å": {"Si49–O89": 1.64, "Si41–H93": 1.49, "Si49–Si41": 3.66}, "stiff_vibrations_per_cm": [1570, 2084, 2186, 3350, 3438, 3561], "bonded_neighbours_Å": {"Si41": "H93 1.49, Si37 2.32, Si34 2.33, Si50 2.34", "Si49": "O89 1.64, N73 1.72, Si52 2.39, Si48 2.48", "O89": "H91 0.98, Si49 1.64", "H93": "Si41 1.49"}, "hirshfeld_charges_e": {"Si41": 0.04, "Si49": 0.29, "O89": -0.31, "H93": -0.08}, "gap_eV": {"r²SCAN+rVV10": 1.63, "HSE06-D3(BJ)": 2.08}, "band_edges_from_the_vacuum_eV": {"r²SCAN+rVV10": {"highest_filled": -4.54, "lowest_empty": -2.91}, "HSE06-D3(BJ)": {"highest_filled": -4.85, "lowest_empty": -2.77}}, "dipole_e_Å": 0.44}, {"state": "the leaving gas", "is": "a molecule of H₂O", "lengths_Å": {"O92–H90": 0.96}, "stiff_vibrations_per_cm": [1631, 3780, 3883], "bonded_neighbours_Å": {"H90": "O92 0.96", "O92": "H94 0.96, H90 0.96"}, "hirshfeld_charges_e": {"H90": 0.15, "O92": -0.31}, "homo_lumo_gap_eV": {"r²SCAN+rVV10": 7.19, "HSE06-D3(BJ)": 7.95}}]}, "structures": {"about": "Positions in Å of the reacting groups and the atoms that hold them, with the vacuum along +z. The minima and saddles are r²SCAN+rVV10's. The slab is periodic in its plane, so two bonded atoms may be printed a cell apart.", "the path's start": "Si34 2.73 8.15 12.50; Si37 5.43 5.44 12.25; Si41 4.15 6.71 13.77; Si48 1.44 4.00 13.69; Si49 3.21 4.89 14.97; Si50 5.95 7.66 14.96; Si52 4.94 3.21 14.92; N73 2.67 5.26 16.59; O89 5.26 5.61 17.98; H90 5.28 5.75 18.93; H91 5.42 6.51 17.58; O92 2.64 8.05 16.84; H93 1.83 8.50 16.58; H94 2.45 7.08 16.75", "the saddle": "Si34 2.77 8.19 12.39; Si37 5.35 5.41 12.27; Si41 4.03 6.72 13.69; Si48 1.54 3.99 13.98; Si49 3.21 4.12 15.81; Si50 5.89 7.59 14.83; Si52 5.13 2.98 15.01; N73 2.57 3.12 17.04; O89 3.63 5.47 16.78; H90 2.72 6.49 16.62; H91 4.43 6.04 16.61; O92 2.33 7.37 16.11; H93 2.72 7.06 15.11; H94 1.36 7.47 16.10", "the path's end": "Si34 2.71 8.23 12.38; Si37 5.43 5.41 12.19; Si41 4.18 6.84 13.54; Si48 1.49 3.96 13.97; Si49 3.13 4.16 15.81; Si50 5.91 7.61 14.92; Si52 5.08 3.05 15.01; N73 2.61 2.98 16.93; O89 3.36 5.56 16.66; H90 2.45 7.24 17.02; H91 4.15 6.14 16.54; O92 2.54 8.21 17.14; H93 3.24 5.97 14.29; H94 1.74 8.59 16.77"}, "run_times": ["search for the step's paths with the learned potential PET-MAD and D3(BJ) (94 atoms): 5,598 s on 16 vCPUs (AMD EPYC).", "starts for a second search with the learned potential PET-MAD and D3(BJ) (94 atoms): 300 s on 8 vCPUs (AMD EPYC).", "searches for saddles and their ends with a learned potential, and not DFT (94 atoms): 122 s on one shared H100.", "search for the lowest product with the learned potential PET-MAD and D3(BJ), 2 runs (91 to 94 atoms): 350 to 457 s each on 16 vCPUs (AMD EPYC, Intel Xeon).", "first guesses at the step's saddles with the learned potential PET-MAD and D3(BJ) (91 atoms): 184 s on 16 vCPUs (Intel Xeon).", "relaxations with a learned potential, and not DFT (91 atoms): 40 s on one shared H100.", "checks of the proposed structures with the learned potential PET-MAD and D3(BJ) (91 atoms): 21 s on 8 vCPUs (Intel Xeon).", "search for adsorbed complexes with the learned potential PET-MAD and D3(BJ), 2 runs (94 atoms): 486 to 715 s each on 16 vCPUs (AMD EPYC).", "single points of a molecule or a capped cluster in HSE06-D3(BJ), ωB97M-V, r²SCAN+rVV10, in a triple-zeta basis, in PySCF, 5 runs (27 to 33 atoms): 240 to 422 s each on 16 vCPUs (Intel Xeon).", "single points of a molecule or a capped cluster in HSE06-D3(BJ), ωB97M-V, r²SCAN+rVV10, in a triple-zeta basis, in PySCF, 2 runs (3 atoms): 9 to 12 s each on 8 vCPUs (AMD EPYC)."]}